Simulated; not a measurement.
{"material": "amorphous SiO₂/largely crystalline HfO₂ with an oxide layer of 50% La and 50% Zr, at 3.6×10¹⁴ cations/cm²", "family": "thinner and thicker dipole layers between amorphous silica and largely crystalline hafnia", "design": {"dopant": "La", "codopant": "Zr", "share": 50, "cations": 4}, "added_cations_1e14_per_cm2": {"La": 1.81, "Zr": 1.81}, "method": "Learned potentials made this structure. NEP89 quenched the two films, and PET-MAD relaxed them, and then, with every mass set to 25 u, melted the middle of the stack at 5000 K, held it at 3200 K for 4.5 ps, cooled it to 1400 K in 9 ps and then to 100 K, and relaxed it. r²SCAN at 500 eV (PAW, Γ point, dipole correction) then relaxed it for up to 12 steps, towards 0.12 eV/Å. Atoms tagged 0 stayed where the potentials put them, and those tagged 2 moved as one body. The undoped stacks' and crystalline oxides' values were calculated beforehand in the DFT code, with the same PAW files. A threshold shift is the vacuum step of a blank, which is the same stack with a layer of HfO₂, less this stack's. The blank's layer has as many cations as this one. What HSE06 adds to the blank is taken from a blank with eight. No cell was tested for whether bonds still join the silica to the hafnia.", "check_against_measurements": "At this dose the method failed its check. With La, Al and Y, mean shifts from the blank were 0.165 V off, where predicting no shift gives 0.166, though the three came out in the measured order. From the stack with no layer, which wasn't the check's zero, they were 0.05 V off. The measured values were interpolated or scaled from other doses, and the other elements and quantities are unchecked at this one. Measured with La alone, in other stacks: −55 mV for each 10¹⁴/cm² (Suarez-Segovia et al., IEEE Electron Device Letters), and −0.35 V from a cap of unknown dose (Sato et al., VLSI Symposium 2008). No measured shift was compared for Zr.", "limits": "There is no silicon channel, gate metal or fixed charge, and the layer was put at the interface by hand. The potentials have no explicit long-range electrostatics. PET-MAD's energies favour large dipoles more than r²SCAN's do, so it probably exaggerates differences between layers. The slab's free faces can set its gap. The melt's height is fixed by an assumed volume for each oxide, which the added thickness mostly repeats.", "note": "This is one small glass. Its step scatters from glass to glass by 0.6 to 1.2 V, depending on the layer, so only the mean of many is a prediction. A state's shares are as the DFT code divides it among the atoms, and another division would give other shares.", "zero_of_the_shifts": "The blank only adds HfO₂ to HfO₂, which should shift nothing, yet its vacuum step lies 0.21 ± 0.05 V from that of the stack with no layer, for an unknown cause. So the zero of these shifts is unsure by about that much, and those from the blank were mostly more negative than the measured ones.", "threshold_shift_of_all_cells_V": {"mean": -0.257, "standard_error": 0.071, "cells": 127, "mean_from_the_stack_with_no_layer": -0.046}, "r2SCAN": {"vacuum_step_hafnia_less_silica_eV": -2.279, "slab_gap_eV": 3.936, "highest_filled_state_shares": {"O": 0.95, "Si": 0.03, "Hf": 0.01, "La": 0.02, "Zr": 0.0}, "lowest_empty_state_shares": {"O": 0.39, "Si": 0.0, "Hf": 0.61, "La": 0.0, "Zr": 0.0}, "threshold_shift_V": 0.937, "largest_force_left_eV_per_angstrom": 0.33, "dopants": {"La": {"effective_coordination_number": 4.77, "oxygen_bond_angstrom": 2.427, "share_of_its_oxygens_on_Si": 0.89, "share_of_its_oxygens_on_Hf": 0.33}, "Zr": {"effective_coordination_number": 5.11, "oxygen_bond_angstrom": 2.064, "share_of_its_oxygens_on_Si": 0.42, "share_of_its_oxygens_on_Hf": 0.75}}, "Si_O_Si_bridges": 41, "oxygens_on_one_Si": 15, "O_O_bonds": 0}, "structure_from_the_learned_potentials": {"cell_angstrom": [10.5, 10.5, 28.0], "elements": "O O O O O Si Si O Si Si Si O Si Si O O O Si O Si Si O O Si Si Si O O O O O Si O O O O O O O O Si O O O Si O O O O O O O O Si O O O Si Si O Si Si Si O Si O Si O O O O O Hf O O O Hf O Hf O O O O O O O Hf O O O Hf Hf O O O O Hf O O O O O O Hf Hf O Hf O Hf O O Hf O O Hf Hf O O Hf O Hf O Hf O Hf O Hf O O Hf O Hf O O Hf O O O O O O O Hf Hf La O O O O La O Zr O O Zr", "tags": "10101100000011110010110100110001001100111010000101011100101101001011011021122222121211221221222121211111111222211122211221121112221212122121121111111111111", "positions_angstrom": [[8.02, 8.981, 12.26], [6.463, 9.793, 5.283], [6.671, 0.928, 14.013], [7.145, 3.904, 5.664], [4.83, 5.201, 12.102], [9.29, 0.774, 9.015], [5.062, 9.721, 6.121], [4.737, 3.018, 6.207], [2.286, 0.317, 6.201], [1.471, 7.931, 7.47], [6.609, 5.971, 8.556], [3.157, 4.156, 7.937], [7.884, 5.7, 13.878], [8.582, 5.996, 10.748], [1.19, 8.114, 9.074], [5.385, 9.425, 15.238], [5.326, 6.929, 8.182], [5.747, 4.28, 6.399], [9.428, 7.282, 10.24], [3.699, 2.698, 7.397], [0.013, 8.51, 10.134], [2.203, 2.42, 9.725], [3.79, 0.089, 5.565], [3.658, 4.149, 11.729], [8.681, 3.822, 6.232], [6.807, 9.943, 8.55], [9.799, 9.916, 9.73], [5.502, 9.799, 12.479], [4.597, 8.189, 6.011], [6.177, 4.528, 7.95], [0.676, 4.201, 8.576], [3.694, 1.766, 10.022], [8.748, 3.639, 7.852], [8.982, 10.395, 5.344], [8.556, 6.09, 12.394], [7.091, 5.912, 10.093], [1.889, 9.407, 6.912], [8.011, 6.479, 7.835], [9.75, 2.14, 9.763], [7.663, 0.791, 8.924], [2.148, 3.969, 9.228], [4.516, 2.015, 8.616], [3.523, 0.275, 10.501], [9.978, 0.842, 7.56], [9.97, 1.032, 5.944], [5.452, 10.163, 7.66], [8.366, 7.775, 5.521], [0.653, 8.699, 11.606], [2.732, 6.909, 7.217], [0.994, 8.06, 17.078], [0.962, 0.732, 5.336], [7.715, 4.135, 14.115], [1.346, 9.606, 18.733], [10.438, 9.281, 17.734], [9.45, 2.54, 5.585], [2.49, 1.681, 7.074], [3.863, 7.376, 13.371], [7.912, 9.303, 5.862], [6.569, 8.936, 11.584], [6.532, 9.247, 9.975], [9.066, 6.73, 6.576], [5.199, 6.598, 12.814], [4.341, 6.862, 6.872], [4.889, 5.607, 5.967], [5.346, 0.006, 13.991], [9.337, 5.275, 5.894], [9.739, 3.637, 9.131], [3.847, 0.571, 13.854], [0.046, 7.358, 6.906], [2.66, 4.797, 10.553], [9.303, 4.617, 10.336], [7.828, 9.237, 7.496], [9.495, 9.428, 21.177], [3.94, 6.014, 18.965], [6.714, 2.378, 19.006], [0.108, 0.678, 20.898], [6.826, 7.677, 22.268], [5.675, 2.428, 22.707], [4.235, 2.426, 21.188], [2.867, 9.419, 22.65], [6.449, 0.759, 16.98], [0.423, 5.928, 22.713], [8.924, 6.423, 14.922], [5.675, 5.931, 22.707], [2.941, 3.837, 13.139], [1.423, 2.361, 18.316], [6.827, 4.178, 22.273], [2.866, 5.922, 22.661], [8.838, 5.97, 18.83], [0.108, 4.176, 20.901], [9.492, 2.428, 21.18], [2.495, 7.736, 18.558], [2.83, 0.676, 20.702], [5.355, 4.176, 20.892], [2.866, 2.418, 22.666], [9.188, 8.147, 17.057], [9.494, 5.928, 21.176], [10.15, 0.251, 17.048], [0.423, 2.425, 22.717], [5.802, 7.506, 11.634], [3.908, 2.411, 19.144], [3.939, 0.714, 17.203], [1.695, 2.826, 15.681], [5.284, 2.436, 17.531], [2.374, 4.108, 18.673], [3.652, 7.76, 16.863], [3.405, 3.585, 15.039], [5.356, 7.674, 20.882], [4.238, 5.924, 21.187], [2.833, 7.664, 20.702], [8.114, 2.432, 22.645], [7.864, 7.834, 18.561], [6.224, 7.415, 17.454], [3.718, 3.987, 17.238], [1.575, 7.673, 22.287], [1.573, 4.173, 22.293], [8.083, 4.178, 20.688], [9.339, 9.416, 19.06], [2.686, 7.316, 15.059], [8.083, 0.682, 20.688], [6.824, 0.678, 22.271], [5.262, 2.855, 15.515], [2.605, 0.74, 18.663], [8.114, 9.428, 22.638], [4.931, 5.852, 17.17], [1.408, 5.857, 18.31], [7.938, 0.86, 18.482], [2.83, 4.166, 20.709], [0.424, 9.426, 22.714], [4.24, 9.424, 21.179], [9.33, 2.368, 19.118], [1.575, 0.674, 22.289], [1.206, 6.032, 15.304], [0.111, 7.678, 20.893], [8.194, 3.97, 18.463], [5.675, 9.428, 22.701], [8.115, 5.932, 22.64], [9.481, 1.902, 14.799], [8.085, 7.676, 20.686], [6.798, 9.574, 18.69], [6.374, 4.504, 17.584], [5.353, 0.678, 20.886], [10.442, 2.299, 16.468], [5.275, 9.541, 17.234], [9.801, 8.401, 13.479], [1.553, 8.677, 14.191], [3.929, 9.328, 18.994], [4.334, 2.796, 11.135], [3.976, 5.576, 15.367], [2.948, 9.574, 12.295], [6.397, 6.392, 13.92], [10.304, 6.224, 16.662], [8.219, 2.448, 16.947], [9.887, 4.273, 17.078], [7.546, 2.359, 14.981]]}, "structure_after_r2SCAN": {"cell_angstrom": [10.5, 10.5, 28.0], "elements": "O O O O O Si Si O Si Si Si O Si Si O O O Si O Si Si O O Si Si Si O O O O O Si O O O O O O O O Si O O O Si O O O O O O O O Si O O O Si Si O Si Si Si O Si O Si O O O O O Hf O O O Hf O Hf O O O O O O O Hf O O O Hf Hf O O O O Hf O O O O O O Hf Hf O Hf O Hf O O Hf O O Hf Hf O O Hf O Hf O Hf O Hf O Hf O O Hf O Hf O O Hf O O O O O O O Hf Hf La O O O O La O Zr O O Zr", "tags": "10101100000011110010110100110001001100111010000101011100101101001011011021122222121211221221222121211111111222211122211221121112221212122121121111111111111", "positions_angstrom": [[7.896, 9.039, 12.345], [6.463, 9.793, 5.283], [6.735, 0.847, 13.851], [7.145, 3.904, 5.664], [4.782, 5.215, 11.996], [9.274, 0.809, 9.006], [5.062, 9.721, 6.121], [4.737, 3.018, 6.207], [2.286, 0.317, 6.201], [1.471, 7.931, 7.47], [6.609, 5.971, 8.556], [3.157, 4.156, 7.937], [7.692, 5.683, 13.72], [8.564, 6.046, 10.704], [1.177, 8.132, 9.07], [5.104, 9.492, 14.967], [5.326, 6.929, 8.182], [5.747, 4.28, 6.399], [9.386, 7.35, 10.216], [3.699, 2.698, 7.397], [-0.006, 8.549, 10.106], [2.196, 2.442, 9.718], [3.79, 0.089, 5.565], [3.618, 4.164, 11.628], [8.681, 3.822, 6.232], [6.807, 9.943, 8.55], [9.787, 9.955, 9.73], [5.331, 9.919, 12.359], [4.597, 8.189, 6.011], [6.177, 4.528, 7.95], [0.676, 4.201, 8.576], [3.677, 1.776, 10.004], [8.748, 3.639, 7.852], [8.982, 10.395, 5.344], [8.484, 6.193, 12.343], [7.062, 5.935, 10.097], [1.889, 9.407, 6.912], [8.011, 6.479, 7.835], [9.731, 2.169, 9.769], [7.65, 0.808, 8.904], [2.138, 3.981, 9.2], [4.516, 2.015, 8.616], [3.447, 0.295, 10.502], [9.978, 0.842, 7.56], [9.97, 1.032, 5.944], [5.452, 10.163, 7.66], [8.366, 7.775, 5.521], [0.621, 8.722, 11.591], [2.732, 6.909, 7.217], [0.803, 7.898, 16.9], [0.962, 0.732, 5.336], [7.516, 4.112, 13.684], [1.253, 9.565, 18.365], [10.307, 9.194, 17.439], [9.45, 2.54, 5.585], [2.49, 1.681, 7.074], [3.695, 7.38, 13.148], [7.912, 9.303, 5.862], [6.485, 9.008, 11.586], [6.536, 9.278, 9.98], [9.066, 6.73, 6.576], [5.076, 6.622, 12.697], [4.341, 6.862, 6.872], [4.889, 5.607, 5.967], [5.293, 0.166, 13.852], [9.337, 5.275, 5.894], [9.734, 3.661, 9.129], [3.933, 1.08, 13.794], [0.046, 7.358, 6.906], [2.639, 4.85, 10.484], [9.31, 4.679, 10.313], [7.828, 9.237, 7.496], [9.394, 9.315, 20.863], [3.835, 5.853, 18.635], [6.672, 2.274, 18.744], [0.007, 0.565, 20.584], [6.725, 7.565, 21.954], [5.574, 2.315, 22.394], [4.135, 2.313, 20.874], [2.766, 9.307, 22.336], [6.355, 0.604, 16.774], [0.322, 5.816, 22.399], [8.645, 6.26, 14.893], [5.575, 5.818, 22.394], [2.816, 3.8, 12.969], [1.35, 2.276, 18.027], [6.726, 4.066, 21.959], [2.765, 5.81, 22.347], [8.761, 5.881, 18.485], [0.007, 4.064, 20.587], [9.391, 2.316, 20.866], [2.373, 7.61, 18.259], [2.729, 0.564, 20.388], [5.254, 4.063, 20.578], [2.766, 2.306, 22.352], [9.024, 8.126, 16.712], [9.393, 5.816, 20.862], [9.956, 0.162, 16.759], [0.322, 2.313, 22.403], [5.742, 7.573, 11.599], [3.842, 2.316, 18.85], [3.862, 0.648, 16.904], [1.67, 2.517, 15.392], [5.278, 2.336, 17.271], [2.354, 4.006, 18.338], [3.5, 7.627, 16.573], [3.415, 3.087, 14.693], [5.256, 7.562, 20.568], [4.137, 5.811, 20.873], [2.732, 7.551, 20.388], [8.013, 2.319, 22.331], [7.726, 7.723, 18.221], [6.078, 7.332, 17.122], [3.664, 3.793, 16.879], [1.474, 7.561, 21.973], [1.472, 4.06, 21.979], [7.982, 4.065, 20.374], [9.25, 9.284, 18.77], [2.534, 7.139, 14.803], [7.982, 0.569, 20.374], [6.723, 0.566, 21.957], [5.417, 2.82, 15.303], [2.527, 0.667, 18.343], [8.013, 9.316, 22.324], [4.811, 5.709, 16.798], [1.345, 5.712, 17.947], [7.878, 0.723, 18.182], [2.73, 4.053, 20.395], [0.323, 9.313, 22.401], [4.139, 9.312, 20.865], [9.257, 2.249, 18.805], [1.474, 0.561, 21.975], [0.85, 6.13, 14.87], [0.01, 7.566, 20.579], [8.107, 3.854, 18.159], [5.574, 9.315, 22.387], [8.014, 5.819, 22.326], [9.482, 1.989, 14.492], [7.984, 7.563, 20.372], [6.701, 9.438, 18.45], [6.295, 4.433, 17.348], [5.252, 0.565, 20.572], [10.375, 2.2, 16.196], [5.16, 9.429, 16.984], [9.728, 8.294, 13.459], [1.531, 8.736, 14.144], [3.826, 9.222, 18.685], [4.346, 2.819, 11.079], [3.79, 5.419, 15.082], [2.783, 9.647, 12.285], [6.226, 6.404, 13.855], [10.13, 6.12, 16.418], [8.098, 2.346, 16.648], [9.808, 4.143, 16.779], [7.533, 2.402, 14.66]]}, "run_times": ["melt and quench of 2 cells with the learned potential PET-MAD, 64 runs (155 atoms): 3,767 to 5,596 s each on 4 vCPUs (AMD EPYC, Intel Xeon).", "r²SCAN relaxation, 128 runs (155 atoms): 109 to 782 s each on 16 vCPUs (AMD EPYC, Intel Xeon).", "HSE06 single point, 3 runs (155 atoms): 532 to 714 s each on 16 vCPUs (AMD EPYC, Intel Xeon)."]}